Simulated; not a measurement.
{"subject": "A step of wet etching: the Ta–O bond of TaO(OH)₂–OTaO(OH)₂, attacked in water by F⁻, with 6 further water molecules", "context": "The cluster is a free molecule that stands for one site of Ta₂O₅, with no lattice to hold it. A metal starts with at most four neighbours here, fewer than it has in many solids, and so may react far more easily than its film. Its levels include its uptake of water, which is taken to be fast, so they aren't like for like with a nonmetal's. It can take up only the case's own few waters, which it shares with any second metal, so it may still have too few. The etchant is met in ammonium fluoride and buffered HF. Clusters and etchants are crossed systematically, so this needn't be a workable etch, and one step's rate isn't a film's etch rate.", "cluster_smiles": "[O]=[Ta]([OH])([OH])[O:2][Ta:1](=[O])([OH])[OH]", "etchant_smiles": "[F-:3]", "numbered_atoms": "1 is the centre, 2 leaves it, and 3 or an atom like it attacks. Protons on N, O, S and halogens are free to move, so the names are of the starting forms.", "total_charge": -1, "method": {"search": "A learned potential (OrbMol-v2), with a correction for the solvent that we fitted to DFT, searched at random for the complexes, intermediates and saddles, with protons passing directly or by way of the other molecules. It kept only paths on which the named etchant breaks the named bond, though a water may bind the centre too, and which leave the cluster's other bonds whole. So an attack by another of the molecules, on another bond or on a capping group may be faster. It also left out structures with a further bridge to a metal, which can be much lower. Most of that search ran on a quicker network that we taught to copy the potential, which then refined the lowest. A second search tried more of the waters on each metal, and other ways of sharing them and their protons, at the minima and saddles of the likelier paths, and a third did so again at those that then seemed to decide the barrier. DFT converged those that seemed clearly lower, and ωB97M-V chose among them. B3LYP-D4 binds each of a metal's ligands about 10 kJ/mol more weakly than ωB97M-V. That, and its liking for H₃O⁺, were then allowed for in choosing those forms, the paths and the side wells. All structures are closed shells, so no path by way of radicals, or of the solid's own electrons and holes, was searched.", "structures_and_vibrations": "B3LYP-D4 in PySCF, in a C-PCM continuum of water with SMD's radii (but at least 2 Å for metals), then converged the lowest candidates, followed each saddle downhill to both its ends by relaxations in short steps, and gave the vibrations, by differences of its forces. Its basis is def2-SVP on H to F, and def2-TZVP on heavier atoms without the main groups' f functions, with diffuse functions on N, chalcogens and halogens. Every structure, vibration and energy here is from DFT or beyond. ", "energies": "Final energies are single points by PySCF, in the def2-TZVPD basis with density fitting, in SMD's continuum of water at 25 °C, with SMD18's radii for Br and I and at least 2 Å for each metal. Elements past Kr have def2's scalar-relativistic core potentials, and there is no other relativity, no spin–orbit coupling and no counterpoise correction. The second continuum is C-PCM, with 1.2 times the van der Waals radii (1.32 Å for H, and at least 2.4 Å for metals) and no surface tensions. The values in a vacuum are on the same structures. There most ions with two or more negative charges don't bind their last electrons, which only the basis holds in. CCSD(T) is a composite estimate of its basis limit in a vacuum, with ωB97M-V's solvation energy added: Hartree–Fock in quadruple zeta, MP2's correlation extrapolated from triple and quadruple zeta (both by PySCF), and Psi4's DLPNO-CCSD(T) less its local MP2 in triple zeta, with its normal cut-offs, but for a tight one on pairs and looser ones on triples. The bases are jun-cc-pV(n+d)Z for H, B to F and Al to Cl, cc-pwCVnZ for the d block, and aug-cc-pwCVnZ less its highest diffuse shell for the heavier p block, with core potentials from Cu on. The d block's outer cores and the heavier p block's d shells are correlated, and other cores are frozen. On 14 small reactions of ours, the local approximation was 0.014 eV (0.6% of their mean size) from canonical CCSD(T) on average, and at most 0.04 eV (3%), and bound every complex a little too weakly.", "charges_and_bond_orders": "Charges, Wiberg's bond orders (both in intrinsic atomic orbitals) and frontier levels are ωB97M-V's in SMD. Atoms are numbered by their lines in that point's own structure, and angles are in degrees.", "free_energies": "A free energy adds to each method's energy the zero-point and thermal terms of a rigid rotor and harmonic oscillator, with Grimme's free-rotor entropy for soft modes, at 1 mol/L. Each state is the lowest arrangement that was found for it, with no symmetry number or entropy of conformers, so values are for one bond. Changes of conformer and of hydrogen bonds, the moves of protons away from an intermediate's centre or within the reactants' and products' complexes, and a metal's uptake of water are all taken to be fast.", "barriers_and_rates": "The barrier is the largest rise in free energy along the path, from the separate reactants, their complex, or any intermediate that is reached before that rise's top. B3LYP-D4, with estimated thermal terms, judges which minima off the path are so reached. But where such a minimum seemed deep enough to raise the barrier, and its way in lay within about 30 kJ/mol of that top, ωB97M-V at 25 °C settles it for all methods. Every method's barrier is along the path that is lowest by ωB97M-V, which needn't be its own lowest. Rates are Eyring's, with no tunnelling or recrossing. The continuum is that of pure water at 25 °C at every temperature, which is a rough stand-in for a hot or concentrated bath, and its own entropy is counted in the energy. Bringing molecules together costs a gas's entropy here, so a barrier from the separate reactants probably grows too fast with temperature, by roughly 15 kJ/mol in 100 K, and these rates give no reliable activation energy."}, "known_errors": "These calculations missed their check against measurements, in every method. On 31 measured rates of molecules in water, ωB97M-V's barriers are 13 kJ/mol (17%) off on average, which is over a hundredfold in rate. It orders 49 of 53 clearly different pairs of molecules' rates rightly, but its differences are about as far off as the measured ones are large. Against 19 etch rates of Si, Ge and their compounds, each taken as one site's barrier, it's 27 kJ/mol (30%) off, and orders only 16 of 21 clear pairs rightly, so it doesn't predict selectivities. Its 22 activation energies are 30 kJ/mol (51%) too low on average. No molecule tested an oxidation, fluoride's attack on Si, or any bond of Si or Ge but Si–O, and nothing tested HfO₂, ZrO₂, a low-k film or any III–V compound but AlN. For metals, ωB97M-V's barriers are 15 kJ/mol (29%) too low on average for eight exchanges on dissolved Al and Ga. Against nine etch rates of metals' oxides they are 44 (54%) too low, and order only 8 of 14 clear pairs rightly. In our own tests, three new searches in place of the one, with an earlier and less thorough way of following them up, moved 102 barriers by 4 kJ/mol (6%) on average, 13 of them by over 10, and by at most 26. Converging and vibrating the structures again in a triple-zeta basis on every atom moved 21 smaller cases' barriers by 1.2 kJ/mol (1.4%) on average, and by at most 4. The forces leave out the grid's response. Adding it, on a finer grid, moved 34 structures' free energies by 0.3 kJ/mol on average (0.4% of a typical barrier), and by at most 3.", "separate_reactants": {"about": "The zero of every level is the cluster alone at 1 mol/L, and the etchant together with its waters at 1 mol/L, each in the continuum. Its metal has taken up no more water there, so the other levels include any that it then binds. The etchant's waters are arranged as in a further search, for forms with fewer hydrogen bonds, whose softer vibrations lower the free energy. ", "cluster": {"centre": "Ta6", "centre's_charge": 2.02, "centre's_neighbours": [{"atoms": "Ta6–O5", "group": "O(Ta), which leaves", "length_ang": 1.925, "bond_order": 0.86, "charge": -0.82, "hydrogen_bonds_accepted": 0}, {"atoms": "Ta6–O7", "group": "O", "length_ang": 1.758, "bond_order": 1.72, "charge": -0.82, "hydrogen_bonds_accepted": 0, "angle_from_the_leaving_atom": 108}, {"atoms": "Ta6–O8", "group": "OH", "length_ang": 1.923, "bond_order": 0.92, "charge": -0.82, "hydrogen_bonds_accepted": 0, "angle_from_the_leaving_atom": 110}, {"atoms": "Ta6–O9", "group": "OH", "length_ang": 1.923, "bond_order": 0.91, "charge": -0.82, "hydrogen_bonds_accepted": 0, "angle_from_the_leaving_atom": 110}], "highest_filled_eV": -11.182, "lowest_empty_eV": 0.544}, "etchant_with_its_waters": {"molecules": "F⁻ + 6 H₂O", "highest_filled_eV": -11.14, "imaginary_modes_counted_as_real_per_cm": ["4i"]}}, "mechanism": "binding first: the metal takes a new group, beside its waters or in place of one, and the bond breaks afterwards", "lowest_path_found": [{"point": "the reactants' complex", "molecules": "Ta₂H₁₂O₁₁ + F⁻ + 2 H₂O", "free_energy_at_25_C_kJ_per_mol": {"ωB97M-V": -87.1, "PBE0-D3(BJ)": -69.0, "r²SCAN-D4": -90.7, "LC-ωPBE-D3(BJ)": -86.8, "ωB97M-V in C-PCM": -151.0}, "energy_without_thermal_terms_by_ωB97M-V_kJ_per_mol": -186.1, "centre": "Ta6", "centre's_charge": 1.96, "centre's_neighbours": [{"atoms": "Ta6–O5", "group": "O(Ta), which leaves", "length_ang": 1.924, "bond_order": 0.91, "charge": -0.83, "hydrogen_bonds_accepted": 0}, {"atoms": "Ta6–O7", "group": "OH", "length_ang": 2.04, "bond_order": 0.64, "charge": -0.85, "hydrogen_bonds_accepted": 1, "angle_from_the_leaving_atom": 83}, {"atoms": "Ta6–O8", "group": "OH", "length_ang": 1.995, "bond_order": 0.76, "charge": -0.88, "hydrogen_bonds_accepted": 0, "angle_from_the_leaving_atom": 162}, {"atoms": "Ta6–O9", "group": "OH", "length_ang": 1.895, "bond_order": 1.03, "charge": -0.8, "hydrogen_bonds_accepted": 0, "angle_from_the_leaving_atom": 99}, {"atoms": "Ta6–O13", "group": "OH", "length_ang": 1.972, "bond_order": 0.82, "charge": -0.85, "hydrogen_bonds_accepted": 0, "angle_from_the_leaving_atom": 98}, {"atoms": "Ta6–O16", "group": "OH₂", "length_ang": 2.294, "bond_order": 0.28, "charge": -0.74, "hydrogen_bonds_accepted": 0, "angle_from_the_leaving_atom": 82}]}, {"point": "saddle 1", "what": "Between the two ends of its descents, Ta6–F10 forms.", "unstable_mode_per_cm": "82i", "that_mode_mostly_changes": ["Ta6–F10"], "free_energy_at_25_C_kJ_per_mol": {"ωB97M-V": -69.0, "PBE0-D3(BJ)": -53.5, "r²SCAN-D4": -75.3, "LC-ωPBE-D3(BJ)": -67.0, "ωB97M-V in C-PCM": -131.3}, "energy_without_thermal_terms_by_ωB97M-V_kJ_per_mol": -167.1, "centre": "Ta6", "centre's_charge": 1.93, "centre's_neighbours": [{"atoms": "Ta6–O5", "group": "O(Ta), which leaves", "length_ang": 1.973, "bond_order": 0.71, "charge": -0.8, "hydrogen_bonds_accepted": 0}, {"atoms": "Ta6–O7", "group": "OH", "length_ang": 2.022, "bond_order": 0.67, "charge": -0.88, "hydrogen_bonds_accepted": 1, "angle_from_the_leaving_atom": 85}, {"atoms": "Ta6–O8", "group": "OH", "length_ang": 2.055, "bond_order": 0.59, "charge": -0.87, "hydrogen_bonds_accepted": 1, "angle_from_the_leaving_atom": 81}, {"atoms": "Ta6–O9", "group": "OH", "length_ang": 1.956, "bond_order": 0.86, "charge": -0.86, "hydrogen_bonds_accepted": 0, "angle_from_the_leaving_atom": 152}, {"atoms": "Ta6–F10", "group": "F", "length_ang": 3.125, "bond_order": 0.05, "charge": -0.67, "hydrogen_bonds_accepted": 3, "angle_from_the_leaving_atom": 70}, {"atoms": "Ta6–O13", "group": "O", "length_ang": 1.786, "bond_order": 1.57, "charge": -0.84, "hydrogen_bonds_accepted": 1, "angle_from_the_leaving_atom": 104}]}, {"point": "intermediate 1", "what": "an intermediate with the bond whole, and a new group other than water on the metal", "molecules": "Ta₂H₁₀O₁₀F⁻ + 3 H₂O", "free_energy_at_25_C_kJ_per_mol": {"ωB97M-V": -120.4, "PBE0-D3(BJ)": -94.0, "r²SCAN-D4": -120.3, "LC-ωPBE-D3(BJ)": -118.5, "ωB97M-V in C-PCM": -189.0}, "energy_without_thermal_terms_by_ωB97M-V_kJ_per_mol": -220.4, "centre": "Ta6", "centre's_charge": 2.01, "centre's_neighbours": [{"atoms": "Ta6–O5", "group": "O(Ta), which leaves", "length_ang": 1.985, "bond_order": 0.73, "charge": -0.81, "hydrogen_bonds_accepted": 0}, {"atoms": "Ta6–O7", "group": "OH", "length_ang": 1.945, "bond_order": 0.89, "charge": -0.85, "hydrogen_bonds_accepted": 0, "angle_from_the_leaving_atom": 89}, {"atoms": "Ta6–O9", "group": "OH", "length_ang": 1.999, "bond_order": 0.75, "charge": -0.84, "hydrogen_bonds_accepted": 1, "angle_from_the_leaving_atom": 97}, {"atoms": "Ta6–F10", "group": "F", "length_ang": 1.996, "bond_order": 0.57, "charge": -0.61, "hydrogen_bonds_accepted": 0, "angle_from_the_leaving_atom": 87}, {"atoms": "Ta6–O13", "group": "OH", "length_ang": 2.063, "bond_order": 0.59, "charge": -0.83, "hydrogen_bonds_accepted": 2, "angle_from_the_leaving_atom": 82}, {"atoms": "Ta6–O14", "group": "OH", "length_ang": 1.96, "bond_order": 0.85, "charge": -0.84, "hydrogen_bonds_accepted": 0, "angle_from_the_leaving_atom": 168}]}, {"point": "saddle 2", "what": "Between the two ends of its descents, H29 moves from O15 to O5.", "unstable_mode_per_cm": "664i", "that_mode_mostly_changes": ["O5–H29", "O15–H29"], "free_energy_at_25_C_kJ_per_mol": {"ωB97M-V": -81.3, "PBE0-D3(BJ)": -64.2, "r²SCAN-D4": -91.5, "LC-ωPBE-D3(BJ)": -83.6, "ωB97M-V in C-PCM": -143.0}, "energy_without_thermal_terms_by_ωB97M-V_kJ_per_mol": -172.1, "centre": "Ta6", "centre's_charge": 2.02, "centre's_neighbours": [{"atoms": "Ta6–O5", "group": "O(Ta), which leaves", "length_ang": 2.045, "bond_order": 0.61, "charge": -0.86, "hydrogen_bonds_accepted": 1}, {"atoms": "Ta6–O7", "group": "OH", "length_ang": 1.932, "bond_order": 0.92, "charge": -0.85, "hydrogen_bonds_accepted": 0, "angle_from_the_leaving_atom": 88}, {"atoms": "Ta6–O9", "group": "OH", "length_ang": 1.971, "bond_order": 0.82, "charge": -0.85, "hydrogen_bonds_accepted": 0, "angle_from_the_leaving_atom": 176}, {"atoms": "Ta6–F10", "group": "F", "length_ang": 2.009, "bond_order": 0.55, "charge": -0.62, "hydrogen_bonds_accepted": 0, "angle_from_the_leaving_atom": 86}, {"atoms": "Ta6–O13", "group": "OH", "length_ang": 2.026, "bond_order": 0.67, "charge": -0.84, "hydrogen_bonds_accepted": 1, "angle_from_the_leaving_atom": 92}, {"atoms": "Ta6–O14", "group": "OH", "length_ang": 1.982, "bond_order": 0.79, "charge": -0.87, "hydrogen_bonds_accepted": 0, "angle_from_the_leaving_atom": 88}], "other_changing_bonds": [{"atoms": "O5–H29", "length_ang": 1.28, "bond_order": 0.35}, {"atoms": "O15–H29", "length_ang": 1.156, "bond_order": 0.48}]}, {"point": "intermediate 2", "what": "an intermediate with the bond whole, and a new group other than water on the metal", "molecules": "Ta₂H₁₀O₁₀F⁻ + 3 H₂O", "free_energy_at_25_C_kJ_per_mol": {"ωB97M-V": -104.3, "PBE0-D3(BJ)": -75.9, "r²SCAN-D4": -99.9, "LC-ωPBE-D3(BJ)": -100.7, "ωB97M-V in C-PCM": -166.5}, "energy_without_thermal_terms_by_ωB97M-V_kJ_per_mol": -202.3, "centre": "Ta6", "centre's_charge": 1.93, "centre's_neighbours": [{"atoms": "Ta6–O5", "group": "OH(Ta), which leaves", "length_ang": 2.279, "bond_order": 0.28, "charge": -0.83, "hydrogen_bonds_accepted": 0}, {"atoms": "Ta6–O7", "group": "O", "length_ang": 1.779, "bond_order": 1.67, "charge": -0.83, "hydrogen_bonds_accepted": 0, "angle_from_the_leaving_atom": 174}, {"atoms": "Ta6–O8", "group": "OH", "length_ang": 2.047, "bond_order": 0.62, "charge": -0.87, "hydrogen_bonds_accepted": 1, "angle_from_the_leaving_atom": 84}, {"atoms": "Ta6–O9", "group": "OH", "length_ang": 2.03, "bond_order": 0.67, "charge": -0.86, "hydrogen_bonds_accepted": 1, "angle_from_the_leaving_atom": 76}, {"atoms": "Ta6–F10", "group": "F", "length_ang": 2.016, "bond_order": 0.53, "charge": -0.6, "hydrogen_bonds_accepted": 1, "angle_from_the_leaving_atom": 81}, {"atoms": "Ta6–O14", "group": "OH", "length_ang": 2.003, "bond_order": 0.71, "charge": -0.83, "hydrogen_bonds_accepted": 1, "angle_from_the_leaving_atom": 83}]}, {"point": "saddle 3", "what": "Between the two ends of its descents, Ta6–O5 breaks.", "unstable_mode_per_cm": "42i", "that_mode_mostly_changes": ["O5–Ta6"], "free_energy_at_25_C_kJ_per_mol": {"ωB97M-V": -64.4, "PBE0-D3(BJ)": -49.3, "r²SCAN-D4": -69.2, "LC-ωPBE-D3(BJ)": -62.6, "ωB97M-V in C-PCM": -121.7}, "energy_without_thermal_terms_by_ωB97M-V_kJ_per_mol": -160.3, "centre": "Ta6", "centre's_charge": 1.97, "centre's_neighbours": [{"atoms": "Ta6–O5", "group": "OH(Ta), which leaves", "length_ang": 3.477, "bond_order": 0, "charge": -0.82, "hydrogen_bonds_accepted": 1}, {"atoms": "Ta6–O7", "group": "O", "length_ang": 1.769, "bond_order": 1.68, "charge": -0.83, "hydrogen_bonds_accepted": 0, "angle_from_the_leaving_atom": 177}, {"atoms": "Ta6–O8", "group": "OH", "length_ang": 1.946, "bond_order": 0.88, "charge": -0.86, "hydrogen_bonds_accepted": 0, "angle_from_the_leaving_atom": 78}, {"atoms": "Ta6–O9", "group": "OH", "length_ang": 2.009, "bond_order": 0.69, "charge": -0.86, "hydrogen_bonds_accepted": 1, "angle_from_the_leaving_atom": 79}, {"atoms": "Ta6–F10", "group": "F", "length_ang": 2.0, "bond_order": 0.55, "charge": -0.58, "hydrogen_bonds_accepted": 1, "angle_from_the_leaving_atom": 75}, {"atoms": "Ta6–O14", "group": "OH", "length_ang": 2.033, "bond_order": 0.63, "charge": -0.85, "hydrogen_bonds_accepted": 1, "angle_from_the_leaving_atom": 69}]}, {"point": "the products' complex", "molecules": "TaH₇O₆ + TaH₅O₅F⁻ + 2 H₂O", "free_energy_at_25_C_kJ_per_mol": {"ωB97M-V": -89.3, "PBE0-D3(BJ)": -62.7, "r²SCAN-D4": -90.1, "LC-ωPBE-D3(BJ)": -88.0, "ωB97M-V in C-PCM": -156.0}, "energy_without_thermal_terms_by_ωB97M-V_kJ_per_mol": -176.8, "centre": "Ta6", "centre's_charge": 2.0, "centre's_neighbours": [{"atoms": "Ta6–O5", "group": "OH(Ta), which leaves", "length_ang": 6.474, "bond_order": 0, "charge": -0.81, "hydrogen_bonds_accepted": 0}, {"atoms": "Ta6–O7", "group": "OH", "length_ang": 1.915, "bond_order": 0.97, "charge": -0.81, "hydrogen_bonds_accepted": 0}, {"atoms": "Ta6–O8", "group": "OH", "length_ang": 1.958, "bond_order": 0.85, "charge": -0.84, "hydrogen_bonds_accepted": 0}, {"atoms": "Ta6–O9", "group": "OH", "length_ang": 2.044, "bond_order": 0.65, "charge": -0.85, "hydrogen_bonds_accepted": 1}, {"atoms": "Ta6–F10", "group": "F", "length_ang": 2.034, "bond_order": 0.49, "charge": -0.59, "hydrogen_bonds_accepted": 1}, {"atoms": "Ta6–O14", "group": "OH", "length_ang": 2.021, "bond_order": 0.68, "charge": -0.85, "hydrogen_bonds_accepted": 1}, {"atoms": "Ta6–O15", "group": "OH", "length_ang": 1.983, "bond_order": 0.78, "charge": -0.87, "hydrogen_bonds_accepted": 0}]}], "barrier": {"at_25_C_kJ_per_mol": {"ωB97M-V": 56.0, "PBE0-D3(BJ)": 44.6, "r²SCAN-D4": 51.1, "LC-ωPBE-D3(BJ)": 56.0, "ωB97M-V in C-PCM": 67.3}, "range_over_the_methods_kJ_per_mol": 22.7, "that_range_as_percent_of_ωB97M-V's_barrier": 41, "by_ωB97M-V_it_runs": "from intermediate 1 to saddle 3", "its_parts_by_ωB97M-V_kJ_per_mol": {"energy_in_a_vacuum": 66.4, "the_continuum": -6.2, "zero_point_energy": -2.8, "thermal_enthalpy": -0.6, "minus_T_times_entropy": -0.8}, "the_same_rise_by_the_structures'_B3LYP-D4_kJ_per_mol": 44.5}, "rates": [{"celsius": 25, "barrier_by_ωB97M-V_kJ_per_mol": 56.0, "log10_of_the_rate_per_second_with_1_mol_per_L_of_etchant": {"ωB97M-V": 3.0, "PBE0-D3(BJ)": 5.0, "r²SCAN-D4": 3.8, "LC-ωPBE-D3(BJ)": 3.0, "ωB97M-V in C-PCM": 1.0}}, {"celsius": 80, "barrier_by_ωB97M-V_kJ_per_mol": 56.2, "log10_of_the_rate_per_second_with_1_mol_per_L_of_etchant": {"ωB97M-V": 4.5, "PBE0-D3(BJ)": 6.2, "r²SCAN-D4": 5.3, "LC-ωPBE-D3(BJ)": 4.6, "ωB97M-V in C-PCM": 2.9}}], "net_reaction": {"about": "That bond's reaction with the neutral reagent, between separate molecules in the continuum with no explicit water, each at 1 mol/L but for water, which is pure. Against eight measured equilibria, ωB97M-V's net reactions are 28 kJ/mol (109%) too favourable for the four in which HF replaces a borate's OH, and 6 (47%) off on average for the rest. Against the NBS tables (Wagman et al., J. Phys. Chem. Ref. Data 11, Suppl. 2, 1982), ωB97M-V in SMD hydrates a lone HF 14 kJ/mol (43%) too weakly, and a water 4 kJ/mol (16%) too strongly, which by itself makes the side with HF too high.", "smiles": "F + [O]=[Ta]([OH])([OH])[O][Ta](=[O])([OH])[OH] >> [O]=[Ta]([OH])([OH])[F] + [O]=[Ta]([OH])([OH])[OH]", "free_energy_at_25_C_kJ_per_mol": {"ωB97M-V": -27.2, "PBE0-D3(BJ)": -24.6, "r²SCAN-D4": -29.8, "LC-ωPBE-D3(BJ)": -27.6, "CCSD(T)": -17.4, "ωB97M-V in C-PCM": -20.1}, "energy_without_thermal_terms_by_ωB97M-V_kJ_per_mol": -15.5}, "starts_in_the_search": 10019, "series": ["MO(OH)₂–OMO(OH)₂, in which what changes is the element M", "TaO(OH)₂–OTaO(OH)₂ with each etchant"], "structures_ang": {"the separate cluster": ["O -0.142 1.440 -2.378", "Ta -0.532 1.682 -0.681", "O -2.404 2.093 -0.513", "O 0.510 3.146 0.005", "O -0.118 0.062 0.274", "Ta 0.558 -1.716 0.570", "O 1.246 -2.305 -0.937", "O -0.866 -2.887 1.118", "O 1.922 -1.690 1.924", "H -3.028 2.115 -1.255", "H 1.171 3.635 -0.509", "H -1.169 -3.655 0.610", "H 2.852 -1.922 1.772"], "the reactants' complex": ["O -0.714 0.191 2.819", "Ta -0.305 -1.081 1.629", "O 0.934 -2.146 2.763", "O -1.885 -2.240 1.836", "O -0.893 -0.228 -0.051", "Ta -0.778 0.869 -1.626", "O 0.783 1.724 -0.629", "O -0.666 2.462 -2.822", "O 0.211 -0.318 -2.724", "F 1.627 -2.265 -1.988", "O 0.256 -2.758 0.082", "O -1.322 2.684 2.116", "O -2.523 0.397 -2.413", "O 1.598 -0.079 1.051", "O 3.410 -1.554 -0.242", "O -2.094 2.258 -0.362", "H 1.591 -2.744 2.381", "H -2.559 -2.001 2.488", "H -0.166 3.266 -2.627", "H 0.785 -1.106 -2.452", "H 0.790 -2.578 -0.755", "H -2.270 3.119 -0.773", "H -1.109 1.764 2.443", "H -2.045 2.996 2.680", "H 1.299 2.441 -1.023", "H -3.350 0.862 -2.226", "H 1.406 0.675 0.410", "H 2.308 -0.635 0.618", "H 4.097 -1.003 -0.646", "H 2.810 -1.827 -0.990", "H -1.810 2.446 0.587", "H 0.586 -3.594 0.443"], "saddle 1": ["O -0.105 1.060 3.283", "Ta 0.304 -0.414 2.122", "O 0.042 -1.826 3.444", "O -1.869 -0.777 1.693", "O 0.087 0.560 0.521", "Ta -0.613 1.203 -1.208", "O 1.287 1.805 -1.548", "O -2.002 -0.261 -0.821", "O -0.959 0.980 -3.120", "F 0.998 -1.445 -1.601", "O 0.397 -2.147 0.693", "O 3.036 -0.078 -0.506", "O -1.462 2.715 -0.779", "O 2.224 -0.388 2.099", "O -1.208 3.205 1.995", "O 0.029 -1.449 -3.998", "H -0.497 -2.627 3.473", "H -0.466 1.890 2.870", "H -2.058 -0.639 0.700", "H -0.683 0.140 -3.561", "H 0.638 -1.901 -0.274", "H 1.515 2.077 -2.448", "H -0.644 -2.143 -4.064", "H 2.592 0.755 -0.788", "H 2.420 -0.735 -0.910", "H -2.777 -0.325 -1.396", "H 2.641 -0.255 1.202", "H -0.716 4.035 2.076", "H -1.285 3.047 1.023", "H -2.235 -1.638 1.948", "H 0.408 -1.536 -3.079", "H 0.960 -2.890 0.959"], "intermediate 1": ["O -0.339 2.702 -1.206", "Ta 0.938 1.235 -0.743", "O -0.184 0.157 -2.475", "O 1.996 -0.508 -0.597", "O -0.389 0.316 0.281", "Ta -1.404 -1.362 0.591", "O 0.061 -2.352 -0.218", "O 1.874 2.182 0.612", "O -0.638 -1.773 2.391", "F -2.720 -0.254 1.603", "O 2.104 1.724 -2.253", "O 2.395 1.279 3.061", "O -2.298 -0.796 -1.180", "O -2.594 -2.919 0.556", "O -3.008 1.894 -1.321", "O 2.110 -1.244 2.143", "H 0.322 -0.565 -2.879", "H 2.787 -0.624 -1.142", "H -0.156 3.268 -1.970", "H -1.053 -1.409 3.187", "H 2.123 1.354 -3.146", "H 2.152 -1.017 1.186", "H -2.855 0.924 -1.272", "H 2.066 1.892 1.550", "H 0.874 -1.830 -0.438", "H -1.026 -0.258 -2.122", "H 1.671 1.479 3.673", "H -3.229 -3.205 -0.114", "H -2.096 2.259 -1.272", "H -2.930 -1.397 -1.599", "H 1.164 -1.474 2.289", "H 2.281 0.318 2.825"], "saddle 2": ["O 0.167 2.165 -1.269", "Ta 1.266 0.478 -1.049", "O -0.282 -0.186 -2.749", "O 1.880 -1.468 -1.177", "O -0.153 -0.282 0.201", "Ta -1.505 -1.811 0.321", "O -0.169 -2.946 -0.491", "O 2.398 1.143 0.171", "O -2.764 -3.309 0.559", "F -2.829 -0.410 0.886", "O 2.368 0.850 -2.664", "O 2.288 1.215 2.815", "O -2.269 -1.384 -1.507", "O -1.015 -1.997 2.232", "O -0.271 1.107 2.198", "O -0.685 3.374 0.952", "H 0.097 -0.801 -3.396", "H 2.389 -1.720 -1.959", "H -0.525 2.155 -1.947", "H -2.907 -3.775 1.395", "H 2.106 0.547 -3.545", "H -0.059 4.077 1.184", "H -3.043 -0.803 -1.540", "H 2.460 1.169 1.831", "H 0.671 -2.497 -0.806", "H -1.074 -0.660 -2.355", "H 0.667 1.135 2.563", "H -0.832 -1.233 2.798", "H -0.215 0.442 1.255", "H -0.450 2.032 1.833", "H -0.358 3.002 0.083", "H 2.647 0.391 3.179"], "intermediate 2": ["O -0.339 2.263 -2.347", "Ta -1.189 1.043 -1.083", "O -0.918 2.168 0.493", "O -1.158 -0.467 -2.280", "O 0.586 0.162 -0.423", "Ta 1.490 -1.908 -0.123", "O 2.308 -3.443 0.254", "O 0.789 -2.254 -2.014", "O 2.019 -0.904 1.561", "F 3.018 -1.031 -1.103", "O -2.102 -0.407 0.344", "O -3.021 1.602 -1.420", "O 0.482 1.028 2.673", "O -0.360 -2.347 0.508", "O -2.139 0.269 2.946", "O 2.358 1.082 -2.891", "H -0.401 1.924 1.289", "H -0.468 -1.189 -2.263", "H 1.421 -2.147 -2.740", "H 2.598 -1.375 2.177", "H -2.204 -0.092 1.285", "H 1.077 0.309 2.322", "H 2.519 0.377 -2.234", "H -3.833 1.329 -0.970", "H 1.471 1.427 -2.676", "H 0.987 1.483 3.363", "H -1.516 -1.223 0.414", "H -0.591 -3.250 0.767", "H -2.650 1.065 3.161", "H -1.194 0.556 2.973", "H 1.092 0.776 0.127", "H -0.130 3.174 -2.089"], "saddle 3": ["O -1.023 2.442 -2.015", "Ta -1.666 1.129 -0.780", "O -2.021 2.300 0.799", "O -1.318 -0.411 -1.935", "O 0.045 0.694 0.137", "Ta 1.001 -2.599 0.718", "O 1.411 -4.297 0.996", "O 2.457 -1.956 -0.401", "O 1.719 -1.681 2.354", "F -0.175 -2.678 -0.898", "O -2.512 -0.521 0.572", "O -3.561 1.348 -1.243", "O 0.580 0.726 2.826", "O -0.795 -2.197 1.581", "O 2.297 0.673 -1.234", "O 1.238 1.974 -3.407", "H -1.437 2.304 1.570", "H -0.918 -1.251 -1.633", "H 2.494 -1.028 -0.735", "H 2.670 -1.753 2.522", "H -3.033 -0.182 1.316", "H 1.063 -0.138 2.743", "H 1.096 1.331 -4.118", "H -4.332 1.145 -0.696", "H 1.704 1.471 -2.694", "H 1.252 1.371 3.090", "H -1.841 -1.167 0.971", "H -0.797 -2.108 2.546", "H 1.459 0.736 -0.686", "H 2.946 1.236 -0.786", "H 0.214 0.789 1.103", "H -0.217 2.298 -2.583"], "the products' complex": ["O 2.579 -0.732 2.714", "Ta 1.292 -1.854 1.718", "O -0.082 -0.454 2.276", "O 2.769 -2.878 0.903", "O 0.987 -3.162 3.123", "Ta -1.945 0.324 -1.479", "O -1.446 0.703 0.330", "O -3.783 0.938 -1.200", "O -2.167 -1.590 -0.797", "F 0.008 -0.078 -1.883", "O -0.096 -2.493 0.572", "O 1.764 -0.406 0.065", "O 0.697 3.423 -1.253", "O -1.435 2.108 -2.278", "O -2.365 -0.441 -3.260", "O 1.895 2.135 0.817", "H 0.203 0.248 2.878", "H 3.393 -2.510 0.262", "H -4.420 0.976 -1.929", "H -2.145 2.754 -2.405", "H -0.892 -2.154 0.070", "H 1.110 -0.368 -0.676", "H 1.318 3.548 -1.986", "H 1.851 0.543 0.377", "H 1.440 2.616 0.075", "H -2.440 -2.271 -1.428", "H 1.315 2.250 1.585", "H -0.072 2.930 -1.647", "H -2.391 -1.368 -3.534", "H -0.955 0.257 1.078", "H 1.539 -3.181 3.919", "H 2.474 0.186 2.995"]}, "run_times": ["search by a learned potential (OrbMol-v2) plus a model of solvation (32 atoms): 870 s on 32 vCPUs (AMD EPYC).", "convergence of saddles, with the descents to their ends, by B3LYP-D4 in C-PCM water, in PySCF, 6 runs (32 atoms): 574 to 1,801 s each on 16 vCPUs (AMD EPYC, Intel Xeon).", "relaxation of the lowest candidates by B3LYP-D4 in C-PCM water, in PySCF, 8 runs (32 atoms): 585 to 1,286 s each on 16 vCPUs (AMD EPYC, Intel Xeon).", "search by a learned potential (OrbMol-v2) plus a model of solvation, 5 runs (13 to 32 atoms): 181 to 1,974 s each on 16 vCPUs (AMD EPYC).", "vibrations by B3LYP-D4 in C-PCM water, in PySCF, 9 runs (32 atoms): 1,199 to 2,613 s each on 32 vCPUs (AMD EPYC, Intel Xeon).", "def2-TZVPD single points in PySCF, in four functionals in SMD water, and in ωB97M-V also in C-PCM and a vacuum, 14 runs (32 atoms): 1,199 to 1,848 s each on 8 vCPUs (AMD EPYC, Intel Xeon).", "relaxation of the lowest candidates by B3LYP-D4 in C-PCM water, in PySCF (13 atoms): 449 s on 8 vCPUs (AMD EPYC).", "vibrations by B3LYP-D4 in C-PCM water, in PySCF, 2 runs (13 to 19 atoms): 232 to 385 s each on 16 vCPUs (AMD EPYC).", "relaxation of the lowest candidates by B3LYP-D4 in C-PCM water, in PySCF, 4 runs (2 to 19 atoms): 12 to 289 s each on 4 vCPUs (AMD EPYC).", "search by a learned potential (OrbMol-v2) plus a model of solvation, 3 runs (2 to 8 atoms): 11 to 170 s each on 4 vCPUs (AMD EPYC).", "vibrations by B3LYP-D4 in C-PCM water, in PySCF, 3 runs (2 to 8 atoms): 7 to 147 s each on 4 vCPUs (AMD EPYC, Intel Xeon).", "def2-TZVPD single points in PySCF, in four functionals in SMD water, and in ωB97M-V also in C-PCM and a vacuum, 5 runs (2 to 19 atoms): 11 to 359 s each on 4 vCPUs (AMD EPYC)."]}